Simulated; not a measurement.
{"formula": "Eu3Ta2N6", "space_group": "I4/mmm", "property": "optical response and colour of a metal", "method": {"name": "r²SCAN", "program": "dft", "known_error": "In our tests on 21 metals, its reflectance near 633 nm missed the measured one by 4 percentage points in the median, but by 19 to 28 in copper, TiN and AuAl₂, and in an earlier test by 38 in VN."}, "notes": ["The spectrum is that of independent particles, without local fields or spin–orbit coupling. The free electrons' damping isn't calculated, but taken as 0.1 eV. The transitions between bands are smeared by 0.1 eV, and their lifetimes, which would smooth peaks and dips, are left out.", "A reflectance is a flat surface's at normal incidence, and the colour is that of its mirror reflection in daylight. They and ε are means over polarisations. The film is free-standing and has that mean ε, and the sunlight is AM1.5G. The sphere is far smaller than the wavelength, and a value for a range is a mean over photon energy. The dip is the lowest clear local minimum from 390 to 750 nm, and its place is only rough.", "These are the figures of the magnetic order that is given, and can change much with that order. The plasma energy and colour can be far off if the moments are false. r²SCAN misplaces the f levels of Eu, so the transitions from or to them are unreliable.", "The lowest plasmon is taken as the first energy at which ε₁ rises through zero with an ε₂ under 2, or under 5 if that zero is sharp. The strongest peak of energy loss can lie far higher. Over 8 eV ε₁ often grazes zero, so the plasmon can be many eV wide, and another zero could have counted. Its energy hasn't been tested against measurement.", "The remaining notes are on the crystal's structure and ground state.", "r²SCAN can make the volume of a compound of divalent Eu 5% too small.", "r²SCAN can choose the wrong magnetic order in a metal."], "caution": "The crystal's structure or ground state is in some doubt; see the notes after the results.", "structure": {"cell": {"a": 3.99, "c": 20.049}, "sites": [["Eu", "2a", 0, 0, 0], ["Eu", "4e", 0, 0, 0.1835], ["Ta", "4e", 0, 0, 0.3986], ["N", "4e", 0, 0, 0.3038], ["N", "8g", 0, 0.5, 0.0799]], "relaxed_in": "r²SCAN", "starting_structure": "a guess, made by putting other elements into another crystal's structure, and relaxing or resizing it with learned potentials"}, "values": {"unscreened_plasma_energy_of_free_electrons_eV": 1.37, "least_unscreened_plasma_energy_over_polarisations_eV": 0.57, "polarisation_of_plasmon_and_onset": "across c", "lowest_plasmon_eV": 13.66, "interband_onset_eV": null, "reflectance_percent": {"450 nm": 26, "550 nm": 29, "633 nm": 27, "650 nm": 26}, "permittivity_at_633_nm": {"ε1": 8.8, "ε2": 3.4}, "dip_in_reflectance": {"wavelength_nm": 700, "reflectance_percent": 24}, "interband_ε2": {"0.5 eV": 14, "0.75 eV": 3.0, "1 eV": 3.3, "1.25 eV": 2.5, "1.5 eV": 3.7, "2 eV": 3.6, "3 eV": 4.5, "5 eV": 8.4}, "colour_CIELAB": {"L*": 60, "a*": -2, "b*": 3, "C*": 4}, "sunlight_absorbed_by_an_opaque_piece_percent": 73, "daylight_through_a_10_nm_film_percent": 57, "width_of_hyperbolic_range_eV": 0.0, "absorption_of_a_small_sphere_in_water_um2_per_um3": {"400 to 700 nm": 7.5, "700 to 1350 nm": 3.8}, "mean_interband_ε2_from_800_to_2500_nm": 4.1}, "ground_state": {"method": "r²SCAN", "program": "dft", "energy_above_hull_meV_per_atom": 0, "magnetic_order": "ferromagnetic"}, "notes_on_the_results": {"notes": ["The free electrons' plasma energy is 1.37 eV (1.6 across c and 0.6 along c). The plasmon is given for light polarised across c, where the crystal conducts best. That polarisation's ε₁ first rises through zero at 0.75 eV, but with an ε₂ of 4.3 that is too damped to count as a plasmon. With such a loss a zero counts only if its width is under a fifth of its energy, and this one's width is 0.22 eV, which depends on the assumed damping. The lowest zero that is sharp, or has little loss, is the plasmon at 13.66 eV. By axis, the lowest plasmons are: none under 8 eV (a zero at 0.75 eV is too damped) across c and 0.76 eV along c.", "Up to 8 eV, the mean ε₂ of the transitions between bands has local peaks of 4.7 at 1.6 eV, 5.3 at 2.3 eV and 9.0 at 4.5 eV. For light polarised across c, the ε₂ of the transitions between bands is already over 1 at 0.3 eV, the lowest energy that is looked at, so no onset is given. A clear window, in which it stays under 1 just above the plasmon, is looked for only where the plasmon lies under 5 eV.", "Between 0.5 and 5 eV, a small sphere of it in water absorbs with its most prominent peak at 0.70 eV, where its cross-section for each volume is 15 μm² per μm³ and ε is −2.4 + 3.0i for the polarisation that absorbs most. By 5 eV that cross-section has risen further, to 35. The sphere's plasmon needs ε₁ near −3.5 and a small ε₂.", "The remaining notes are on the crystal's structure and ground state.", "Its Eu has a moment of about 6 μB, which marks it as trivalent, or nearly so. The real trivalent ion has no moment in its ground state, since its orbital moment, which is left out here, cancels its spin. r²SCAN also puts its one empty majority-spin 4f level at or just above the Fermi level, which closes any real gap or makes it far too narrow.", "r²SCAN puts europium's filled 4f states too high, which often closes a gap, and then makes its magnetic order unreliable. In that functional the crystal's electrons nearly fill whole bands, so the real one may well be a semiconductor.", "Spin–orbit coupling takes the ground state's density of states at the Fermi level from 0.71 to 0.87 per eV per atom. So large a change may come from a sharp peak, and is then unreliable."]}, "run_times": {"this_property": ["r²SCAN single point with independent-particle optics (11 atoms, 1,152 k-points, 160 bands, k·p interpolation between the k-points, spin-polarised): 3.0 min on 16 vCPUs (Intel Xeon)."]}}